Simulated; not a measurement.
{"formula": "CsVSbI6", "space_group": "P312", "property": "magnetocrystalline anisotropy and orbital moments", "method": {"name": "r²SCAN with spin–orbit coupling, in the projected form, by second variation", "program": "dft", "known_error": "On insulators with first-row d³ or high-spin d⁵ ions in our tests, it missed the measured anisotropy by up to 0.35 meV per magnetic atom. On eight of those in the DFT code, second variation missed by up to 0.13 meV, which was half of that crystal's measured value, and gave the wrong sign for one with a tiny anisotropy. r²SCAN has no unique form for spins that can tilt. On 60 random magnets with small cells, in the DFT code but with older PAW data and coarser k-meshes, the spin–orbit part in its multicollinear form, which we trust less, differed from the projected form's by a median of 21%, and had the other sign for 6. In the projected form, second variation came within 10% of self-consistent runs for 56 of the 58 of those that had both."}, "notes": ["These values belong to the calculated collinear order, which may well not be the real one, and another order would have others.", "Spin–orbit coupling is added to the collinear state by second variation. In r²SCAN the spin moments within atomic spheres are V ±2.66 μB. This calculation leaves out the U, so its moments and gap differ from the ground state's. Without spin–orbit coupling, and on a rough k-mesh, the gap is about 2.0 eV.", "The anisotropy is for 0 K, and includes the dipolar energy. We haven't tested the orbital moments against measurements.", "The remaining notes are on the crystal's structure and ground state.", "In our tests on five chlorides and bromides, the gap in r²SCAN with a U was up to 1.5 eV too narrow.", "With spin–orbit coupling a gap in r²SCAN+U+rVV10 is usually too narrow, so it needn't be nearer the real one than the gap without.", "r²SCAN+U+rVV10 can choose the wrong magnetic order, or give one to a crystal that really has none."], "caution": "The crystal's structure or ground state is in some doubt; see the notes after the results.", "structure": {"cell": {"a": 7.522, "c": 8.62}, "sites": [["Cs", "1a", 0, 0, 0], ["V", "1d", "1/3", "2/3", 0.5], ["Sb", "1f", "2/3", "1/3", 0.5], ["I", "6l", 0.0162, 0.369, 0.6962]], "relaxed_in": "r²SCAN+U+rVV10 (U = 1 eV on V)", "starting_structure": "a calculated one from the Alexandria database"}, "values": {"anisotropy_constant_MJ_per_m3": 0.042, "anisotropy_energy_meV_per_magnetic_atom": 0.11, "easy_axis": "c", "hard_axis": "a", "direction_is_clear_of_the_known_error": false, "orbital_moments_μB": {"spins along c": {"V": 0.014, "I": 0.003}, "spins along [120]": {"V": 0.014, "I": 0.003}}}, "ground_state": {"method": "r²SCAN+U+rVV10", "program": "dft", "energy_above_hull_meV_per_atom": 72, "magnetic_order": "antiferromagnetic", "kind_of_order_is_decided_in_this_method": false}, "notes_on_the_results": {"notes": ["In the calculated order, spins are opposed in 2/3 of the V–V pairs at 7.52 Å and in all at 8.62 Å. The real crystal's pattern can be another.", "The easiest direction comes out as c. Spins along [120] cost 0.111 meV per magnetic atom more, and along a, the hardest, 0.141. The barrier between the first two is K = 0.042 MJ/m³. In our tests on insulators semilocal functionals have missed by as much as this K, so which direction is easiest is in some doubt. The order has less symmetry than the crystal, and this is for the domain whose spins are reversed by the shortest step along [110] and kept by that along a.", "In meV per magnetic atom, the energy along [120] less that along c is made of +0.109 from spin–orbit coupling in second variation and +0.002 from the dipolar fields between the atoms (without a sample's shape). Half the change in each element's spin–orbit energy is Cs +0.000, V +0.010, Sb +0.050, I +0.060. That splits what two elements cause together equally between them, and would add up to the first part if second order were exact.", "Orbital moments are means over a site's atoms, projected on orthogonalised (Löwdin) atomic orbitals, in second variation, and positive where parallel to the atom's spin.", "The dipolar part is summed over the spin density of the run without spin–orbit coupling. It leaves out each atom's field on itself, taking an atom to be all the points that lie nearest to it.", "In its projected form, r²SCAN sees the spin density only along the direction that is being tested, so a tilt of the spins away from that direction has no exchange field.", "The finest k-mesh has 96 points, with a smearing of 0.05 eV. The directions are compared by their free energies at that smearing. The PAW data and the cutoff, of 429 eV, are the defaults of the DFT code.", "The remaining notes are on the crystal's structure and ground state.", "The magnetic order is undecided, since the lowest states are too close to rank with confidence. The spins lie 7.5 Å or more apart and hardly couple, so they would be paramagnetic at all but the lowest temperatures.", "The gap depends on the order: in r²SCAN+U+rVV10 and on the same k-points, another state, with a net moment of 3.0 μB per formula unit, has a gap that is 0.14 eV narrower.", "The ground state's band edges weren't searched for again with spin–orbit coupling, so its gap with that may be too wide."]}, "run_times": {"this_property": ["r²SCAN single point (18 atoms, 12 k-points, spin-polarised): 18 s on 8 vCPUs (Intel Xeon).", "NumPy and SciPy, dipolar sum over the spin density: 15 s on 8 vCPUs (Intel Xeon).", "r²SCAN single point with force-theorem magnetic anisotropy, continued from the converged state, 2 runs (18 atoms, 12 k-points, spin-polarised): 44 s and 2.2 min (96-point k-mesh for the non-self-consistent bands) on 8 vCPUs (Intel Xeon).", "Together these used 28 vCPU-minutes."]}}